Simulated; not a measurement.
{"formula": "CdZn2Te3", "space_group": "Cc", "property": "surface energy and band edges", "of": {"face": "(3 3 -1)", "terminations": ["CdZn2Te3, with CdZn2Te3 at 2.20 Å beneath it as cut", "CdZn2Te3, with CdZn2Te3 at 2.20 Å beneath it as cut"]}, "method": {"name": "r²SCAN+rVV10 on a slab, with HSE06 for the band edges that are marked so", "program": "dft", "known_error": "In our tests on ten faces, ionisation energies were on average 0.4 eV off in HSE06 and 0.8 in r²SCAN, and up to 1.1 and 1.7 too low (MgO), and seven faces' affinities 0.3 and 0.4 eV off on average, and up to 0.9 and 1.2; the surface energy is untested."}, "notes": ["The cut breaks 4.9 Zn–Te (2.63 to 2.65 Å) and 2.4 Cd–Te (2.81 Å) bonds per nm², for the two new faces together.", "The slab's two sides end in the same planes, but their atoms may lie differently, so its energy and stress are their means, and any pair of numbers has one for each.", "The slab is bare and stoichiometric. A learned potential (PET-OMat) chose its cut and starting positions, from which r²SCAN+rVV10 relaxed it, with its middle held. A reconstruction may have been missed.", "The remaining notes are on the crystal's structure and ground state.", "The gap in r²SCAN+rVV10 is typically 20 to 30% too narrow, by our tests.", "With spin–orbit coupling a gap in r²SCAN+rVV10 is usually too narrow, so it needn't be nearer the real one than the gap without."], "values": {"mean_surface_energy_J_per_m2": 0.41, "ionisation_energy_eV": [5.42, 5.43], "electron_affinity_eV": [3.86, 3.87], "ionisation_energy_hse06_eV": [5.67, 5.67], "electron_affinity_hse06_eV": [3.65, 3.66], "mean_tensile_surface_stress_averaged_over_directions_N_per_m": 0.3, "outer_atoms_move_out_from_slab_middle_A": [{"Te": 0.2, "Zn": -0.58, "Cd": -0.54}, {"Te": 0.2, "Zn": -0.57, "Cd": -0.54}]}, "structure": {"cell": {"a": 7.614, "b": 13.23, "c": 7.596, "beta": 109.18}, "sites": [["Cd", "4a", 0, 0.086, 0], ["Zn", "4a", 0.0006, 0.4169, 0.0019], ["Zn", "4a", 0.0008, 0.2542, 0.5026], ["Te", "4a", 0.1092, 0.4183, 0.3699], ["Te", "4a", 0.133, 0.2598, 0.8716], ["Te", "4a", 0.1357, 0.0927, 0.3904]], "relaxed_in": "r²SCAN+rVV10", "starting_structure": "a calculated one from the Alexandria database", "slab": {"atoms": 96, "thickness_A": 17.6, "surface_cell": {"a": 7.63, "b": 21.52, "gamma": 90.2}}}, "ground_state": {"method": "r²SCAN+rVV10", "program": "dft", "energy_above_hull_meV_per_atom": 5, "magnetic_order": "none"}, "notes_on_the_results": {"notes": ["The values leave out spin–orbit coupling, which takes the crystal's gap from 1.56 to 1.29 eV, and can move both band edges."]}, "run_times": {"this_property": ["The learned potential PET-OMat, first guess at the structure, which DFT may not use (12 atoms): 9 s on 4 vCPUs (AMD EPYC).", "The learned potential PET-OMat, screening and relaxations of candidate slabs, 3 runs (at most 128 atoms): from 46 s (1 face) to 2.8 min (14 faces) on 16 vCPUs, summing to 4.8 min.", "r²SCAN+rVV10 relaxation in a fixed cell, 2 runs (9 k-points, cell with vacuum, 5 steps): 1.9 min (36 atoms) and 2.4 min (24 atoms) on 4 vCPUs.", "r²SCAN+rVV10 relaxation in a fixed cell (60 atoms, 3 k-points, cell with vacuum, 4 steps): 8 s on one H100 GPU.", "r²SCAN+rVV10 single point, 6 runs: from 18 s (12 atoms, 33 k-points) to 73 s (12 atoms, 44 k-points) on 4 vCPUs, summing to 4.0 min.", "r²SCAN+rVV10 single point, 2 runs (3 k-points, cell with vacuum): 30 s (60 atoms) and 53 s (96 atoms) on 16 vCPUs (AMD EPYC).", "r²SCAN+rVV10 single point (96 atoms, 4 k-points, cell with vacuum): 5 s on one H100 GPU.", "r²SCAN+rVV10 single point with band energies, 3 runs (cell with vacuum): from 56 s (36 atoms, 9 k-points, bands at 20 k-points) to 4.8 min (96 atoms, 4 k-points, bands at 12 k-points) on 16 vCPUs (AMD EPYC), summing to 9.3 min.", "HSE06 single point (12 atoms, 3×3×3 k-mesh): 20 s on 16 vCPUs (AMD EPYC).", "r²SCAN+rVV10 single point with band energies (12 atoms, 3×3×3 k-mesh, bands at 1 k-point): 27 s on 4 vCPUs (AMD EPYC 7R13).", "HSE06 single point (24 atoms, 4 k-points, cell with vacuum): 5.7 min on 16 vCPUs (AMD EPYC).", "r²SCAN+rVV10 relaxation in a fixed cell, 3 runs (cell with vacuum): from 1.8 min (60 atoms, 4 k-points, 4 steps) to 2.5 min (96 atoms, 4 k-points, 5 steps) on 16 vCPUs (AMD EPYC), summing to 6.7 min.", "r²SCAN+rVV10 single point, 5 runs (cell with vacuum): from 22 s (60 atoms, 1 k-point) to 82 s (96 atoms, 4 k-points) on 16 vCPUs (AMD EPYC), summing to 4.2 min.", "HSE06 single point, 2 runs (60 atoms, cell with vacuum): 78 s (1 k-point) and 2.6 min (2 k-points) on 16 vCPUs (AMD EPYC).", "Together these used 10 vCPU-hours and 13 s of an H100.", "These runs were for 3 cuts of its faces together."]}}